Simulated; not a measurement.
{"formula": "TiTa8W2", "space_group": "C2/m", "property": "electric field gradients and quadrupole couplings", "method": {"name": "r²SCAN", "program": "dft", "known_error": "In our tests on 74 crystals, none a known magnet or with a U, 83 quadrupole couplings lay typically 10% from the measured ones, but small ones can be far off, and in four salts with nearly degenerate d orbitals Fe's Mössbauer splittings were mostly 1.6 to 3 times too large."}, "notes": ["The gradients are for atoms at rest. Vzz is the tensor's principal value of largest size. A coupling is the size of eQVzz/h, for the isotope's tabulated quadrupole moment Q (Stone, IAEA, INDC(NDS)-0833, 2021). A site's number counts its element's sites in the structure's order.", "Spin–orbit coupling is left out, which can move the gradients at and beside Ta and W. In our tests it moved some heavy elements' by next to nothing, and Bi's in Bi₂Se₃ by over half.", "We haven't compared a gradient at W with measurement, so the known error doesn't cover it.", "The gradients are those of the magnetic state, whose order, uneven filling of the orbitals or slight distortion can give a site a gradient or an asymmetry that the structure's symmetry forbids. Where it makes a site's atoms differ, the largest is given. An NQR line leaves out the hyperfine field of that order, which would split it."], "caution": "Some of these results are doubtful; see the notes after them.", "values": {"sites": {"Ti": {"Vzz_1e21_V_per_m2": -0.39, "asymmetry": 0.7, "Vzz_axis": "at 41° to its shortest bond (to Ta)", "isotope": "49Ti", "quadrupole_coupling_size_MHz": 2.3, "highest_NQR_line_MHz": 0.468}, "Ta1": {"Vzz_1e21_V_per_m2": 5.86, "asymmetry": 0.27, "isotope": "181Ta", "quadrupole_coupling_size_MHz": 449, "highest_NQR_line_MHz": 95.5}, "Ta2": {"Vzz_1e21_V_per_m2": 4.36, "asymmetry": 0.9, "isotope": "181Ta", "quadrupole_coupling_size_MHz": 334, "highest_NQR_line_MHz": 65.3}, "Ta3": {"Vzz_1e21_V_per_m2": 4.0, "asymmetry": 0.55, "isotope": "181Ta", "quadrupole_coupling_size_MHz": 307, "highest_NQR_line_MHz": 63.7}, "Ta4": {"Vzz_1e21_V_per_m2": -3.4, "asymmetry": 0.16, "isotope": "181Ta", "quadrupole_coupling_size_MHz": 261, "highest_NQR_line_MHz": 55.7}, "W": {"Vzz_1e21_V_per_m2": -2.77, "asymmetry": 0.04}}}, "structure": {"cell": {"a": 13.545, "b": 4.616, "c": 7.106, "beta": 119.85}, "sites": [["Ti", "2a", 0, 0, 0], ["Ta", "4i", 0.0955, 0, 0.458], ["Ta", "4i", 0.1828, 0, 0.9215], ["Ta", "4i", 0.3591, 0, 0.8064], ["Ta", "4i", 0.452, 0, 0.2688], ["W", "4i", 0.2726, 0, 0.361]], "relaxed_in": "r²SCAN", "starting_structure": "a calculated one from the Alexandria database"}, "ground_state": {"method": "r²SCAN", "program": "dft", "energy_above_hull_meV_per_atom": 23, "magnetic_order": "antiferromagnetic", "kind_of_order_is_decided_in_this_method": false}, "notes_on_the_results": {"notes": ["At Ti, a coarser mesh of k-points changes the gradient by 9%.", "At Ta1, Ta2, Ta3, Ta4 and W, a coarser mesh of k-points may change the gradient by up to a quarter, or by 0.04 × 10²¹ V/m² where it is small.", "Where the asymmetry is near 1, Vzz's sign and axis say little.", "The remaining notes are on the crystal's structure and ground state.", "The magnetic order is undecided, since the lowest states are too close to rank with confidence. Only some starts reach its moments, and DFT often gives such a metal moments that the real one lacks, so this one's may not be real."]}, "run_times": {"this_property": ["r²SCAN single point with electric field gradients, 2 runs (22 atoms, spin-polarised): 5.0 min (288 k-points) and 6.0 min (480 k-points) on 16 vCPUs."]}}